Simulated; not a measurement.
{"formula": "Sr4Rh3O10", "space_group": "I4/mmm", "property": "electric field gradients and quadrupole couplings", "method": {"name": "r²SCAN", "program": "dft", "known_error": "In our tests on 74 crystals, none a known magnet or with a U, 83 quadrupole couplings lay typically 10% from the measured ones, but small ones can be far off, and in four salts with nearly degenerate d orbitals Fe's Mössbauer splittings were mostly 1.6 to 3 times too large."}, "notes": ["The gradients are for atoms at rest. Vzz is the tensor's principal value of largest size. A coupling is the size of eQVzz/h, for the isotope's tabulated quadrupole moment Q (Stone, IAEA, INDC(NDS)-0833, 2021). A site's number counts its element's sites in the structure's order.", "The gradients are those of the magnetic state, whose order, uneven filling of the orbitals or slight distortion can give a site a gradient or an asymmetry that the structure's symmetry forbids. Where it makes a site's atoms differ, the largest is given. An NQR line leaves out the hyperfine field of that order, which would split it.", "The remaining notes are on the crystal's structure and ground state.", "Without a U, r²SCAN can turn an insulating oxide or halide with moments into a metal.", "r²SCAN can give a metal moments that are too large, or that the real one lacks, and can choose the wrong order."], "caution": "The crystal's structure or ground state is in some doubt; see the notes after the results.", "structure": {"cell": {"a": 3.908, "c": 28.491}, "sites": [["Sr", "4e", 0, 0, 0.2976], ["Sr", "4e", 0, 0, 0.4306], ["Rh", "2a", 0, 0, 0], ["Rh", "4e", 0, 0, 0.1421], ["O", "4c", 0, 0.5, 0], ["O", "4e", 0, 0, 0.0697], ["O", "4e", 0, 0, 0.212], ["O", "8g", 0, 0.5, 0.1393]], "relaxed_in": "r²SCAN", "starting_structure": "a calculated one from the Alexandria database"}, "values": {"sites": {"Sr1": {"Vzz_1e21_V_per_m2": -3.65, "asymmetry": 0.0, "isotope": "87Sr", "quadrupole_coupling_size_MHz": 26.9, "highest_NQR_line_MHz": 4.48}, "Sr2": {"Vzz_1e21_V_per_m2": 1.7, "asymmetry": 0.0, "isotope": "87Sr", "quadrupole_coupling_size_MHz": 12.5, "highest_NQR_line_MHz": 2.09}, "Rh1": {"Vzz_1e21_V_per_m2": null}, "Rh2": {"Vzz_1e21_V_per_m2": -1.97, "asymmetry": 0.0}, "O1": {"Vzz_1e21_V_per_m2": 14.1, "asymmetry": 0.02, "Vzz_axis": "at right angles to c (towards a neighbouring Rh)", "isotope": "17O", "quadrupole_coupling_size_MHz": 8.74, "highest_NQR_line_MHz": 2.62}, "O2": {"Vzz_1e21_V_per_m2": 15.3, "asymmetry": 0.0, "Vzz_axis": "along c (towards a neighbouring Rh)", "isotope": "17O", "quadrupole_coupling_size_MHz": 9.47, "highest_NQR_line_MHz": 2.84}, "O3": {"Vzz_1e21_V_per_m2": 11.4, "asymmetry": 0.0, "Vzz_axis": "along c (towards a neighbouring Rh)", "isotope": "17O", "quadrupole_coupling_size_MHz": 7.08, "highest_NQR_line_MHz": 2.12}, "O4": {"Vzz_1e21_V_per_m2": 13.6, "asymmetry": 0.03, "Vzz_axis": "at right angles to c (towards a neighbouring Rh)", "isotope": "17O", "quadrupole_coupling_size_MHz": 8.41, "highest_NQR_line_MHz": 2.52}}}, "ground_state": {"method": "r²SCAN", "program": "dft", "energy_above_hull_meV_per_atom": 51, "magnetic_order": "ferromagnetic", "kind_of_order_is_decided_in_this_method": false}, "notes_on_the_results": {"notes": ["In 10²¹ V/m², Vzz comes out as −0.88 (asymmetry 0.00) at Rh1. That isn't given as a value, since it changes much with the k-points.", "By Löwdin's projections, O1's p orbital along the axis of Vzz holds 1.42 electrons, and the two across it 1.75 each on average; O2's p orbital along the axis of Vzz holds 1.41 electrons, and the two across it 1.78 each on average; O4's p orbital along the axis of Vzz holds 1.43 electrons, and the two across it 1.75 each on average. These counts move charge from anions to cations, so they compare only between sites with like neighbours, and to about 0.03 electron. In our tests such counts followed large changes of a gradient, but not always those of about 10%.", "At Sr1, Sr2 and Rh2, a coarser mesh of k-points may change the gradient by up to a quarter, or by 0.04 × 10²¹ V/m² where it is small.", "The remaining notes are on the crystal's structure and ground state.", "The magnetic order is undecided, since the lowest states are too close to rank with confidence.", "The ground state leaves out spin–orbit coupling, which is strong on Rh, and can change or remove the moments, and with them the order and any gap."]}, "run_times": {"this_property": ["r²SCAN single point with electric field gradients, 2 runs (17 atoms, spin-polarised): 23 s (400 k-points) and 37 s (1,024 k-points) on 16 vCPUs (AMD EPYC).", "r²SCAN single point (17 atoms, 392 k-points, spin-polarised): 32 s on 16 vCPUs (AMD EPYC).", "Together these used 25 vCPU-minutes."]}}